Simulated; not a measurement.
{"material": "amorphous Sn₃₈In₃₅Ga₂₇ oxide", "nominal_atomic_percent": {"Ga": 10.04, "In": 13.01, "O": 62.83, "Sn": 14.13}, "how_its_cells_were_made": "The learned potential PET-MAD-S 1.6 cooled 6 melts of about 100 atoms (starting temperature 3600 to 4100 K) at 79 to 91 K/ps, with its pressure corrected to DFT's, to 45% of their starting temperature, and then to 300 K in a few ps. VASP, in r²SCAN+rVV10 without spin, then relaxed each glass's atoms and volume at 0 K. Springs kept the hot anions from pairing. So fast a quench leaves more disorder than a real glass has, and the composition may really crystallise or unmix.", "cell": "Number 2 of 6. One cell's values scatter about the glass's.", "atoms_in_the_cell": {"Ga": 10, "In": 14, "O": 64, "Sn": 14}, "structure": {"method": "A learned potential's quench, last relaxed in r²SCAN+rVV10 by our DFT code.", "cubic_cell_side_angstrom": 10.877, "positions_angstrom": {"Ga": [[6.0, 5.31, 7.06], [3.41, 1.48, 4.75], [3.06, 6.88, 3.06], [10.71, 9.0, 6.63], [5.82, 8.06, 4.13], [8.91, 9.66, 4.17], [6.19, 0.45, 4.25], [8.1, 9.28, 0.96], [0.13, 6.46, 4.8], [6.72, 1.08, 10.37]], "In": [[10.67, 1.42, 5.27], [5.09, 9.14, 9.09], [10.74, 5.1, 7.94], [1.42, 1.45, 1.97], [8.23, 7.23, 6.01], [0.11, 7.99, 1.85], [6.75, 4.04, 0.3], [2.88, 7.27, 6.61], [8.01, 10.54, 7.33], [4.09, 5.08, 9.26], [2.54, 10.48, 7.49], [4.08, 3.5, 2.48], [4.58, 9.86, 1.51], [5.49, 2.06, 7.34]], "O": [[10.87, 3.21, 9.06], [2.72, 5.31, 2.24], [2.71, 2.9, 0.94], [4.02, 5.53, 7.02], [1.15, 6.84, 7.71], [5.74, 4.02, 8.41], [9.25, 8.78, 10.52], [3.93, 7.83, 1.64], [4.19, 0.68, 8.41], [10.58, 1.06, 3.23], [6.64, 3.92, 5.81], [3.78, 2.62, 6.26], [7.22, 6.54, 7.76], [7.38, 6.21, 10.82], [0.65, 9.34, 8.36], [1.41, 4.02, 6.87], [7.09, 9.22, 8.82], [10.31, 3.44, 4.67], [0.29, 3.54, 1.6], [3.01, 0.3, 1.01], [7.94, 0.34, 3.52], [9.08, 2.04, 6.59], [3.17, 3.08, 9.19], [5.24, 9.81, 3.5], [4.84, 5.0, 0.38], [1.92, 6.07, 5.01], [1.29, 1.15, 6.67], [1.61, 9.02, 5.94], [10.1, 8.06, 4.99], [9.95, 6.52, 9.24], [9.32, 9.13, 2.4], [9.83, 5.72, 6.09], [0.48, 6.42, 0.59], [8.31, 5.03, 4.1], [3.92, 7.82, 4.59], [4.83, 7.18, 9.77], [7.79, 0.22, 0.76], [3.71, 10.72, 5.67], [6.26, 6.52, 5.41], [8.11, 2.64, 10.49], [3.55, 8.73, 7.87], [1.71, 8.23, 3.16], [2.44, 2.96, 4.0], [8.71, 4.24, 7.88], [5.43, 2.28, 0.05], [1.04, 8.95, 0.05], [6.1, 3.92, 2.35], [4.32, 4.9, 4.21], [9.57, 0.47, 8.76], [10.64, 0.71, 0.71], [1.71, 0.79, 9.4], [6.5, 0.57, 6.06], [4.93, 1.68, 3.66], [9.72, 10.44, 5.72], [5.22, 10.66, 10.54], [6.41, 8.7, 0.99], [2.2, 0.38, 3.64], [8.49, 3.06, 2.17], [10.61, 6.1, 3.05], [9.07, 8.55, 7.46], [6.12, 6.74, 2.82], [7.4, 8.81, 4.85], [2.08, 5.52, 9.8], [7.1, 1.29, 8.54]], "Sn": [[1.62, 2.47, 8.14], [8.18, 7.48, 9.26], [8.97, 2.42, 8.7], [8.7, 3.91, 5.86], [0.04, 10.47, 9.95], [2.75, 9.53, 4.36], [0.88, 7.37, 9.65], [9.85, 4.27, 2.9], [5.56, 6.87, 0.77], [2.91, 4.3, 5.52], [6.31, 5.04, 3.96], [3.68, 1.41, 10.32], [9.05, 1.2, 1.96], [1.61, 4.73, 0.72]]}}, "density": {"method": "The volume that VASP's r²SCAN+rVV10 gave after the learned potential's quench.", "known_error": "It was 4% from the measured density (root mean square) in 45 oxide glasses and dense films.", "g_per_cm3": 6.44}, "thermal_conductivity": {"method": "Calculated by the harmonic theory of Allen and Feldman, in r²SCAN+rVV10 without spin, by our plane-wave PAW DFT code. That relaxed the cell's atoms again at its volume, to 0.003 eV/Å, and found its force constants by perturbation theory, at 500 eV and Γ. They were interpolated to 4×4×4 wavevectors, with the long-ranged forces of the Born charges. A mode's diffusivity sums its couplings to the others by the heat flux, and we gave that sum's delta function a Gaussian's standard deviation of 1 meV, which is four spacings of the lower half of the modes. The modes have Bose–Einstein statistics, and the structure is frozen at every temperature. Anharmonicity, the long free paths of sound waves, any electrons' heat and a film's interfaces are left out.", "known_error": "It usually reads low, and it failed its check on films. For about 55 bulk oxide glasses at room temperature, it gave a median 0.8 of the measured value, and 0.65 to 1.1 for eight in ten. About a quarter of those were measured as diffusivities, which we multiplied by our own heat capacities. For 19 oxide and nitride films the median was 0.8 too, but that range was 0.5 to 1.6, and it predicted the changes between one laboratory's films no better than assuming none. In–Zn and In–Ga–Zn oxides read 0.45 to 0.75, and no oxide of Hf or Zr could be checked. Other temperatures are nearly unchecked, and the cold values can be much lower still, as Si₃N₄'s was at 100 K.", "at_300_k_w_per_m_k": 0.82, "along_x_y_and_z_at_300_k_w_per_m_k": [0.769, 0.897, 0.795], "by_temperature_w_per_m_k": {"100 K": 0.454, "150 K": 0.599, "200 K": 0.7, "250 K": 0.771, "300 K": 0.82, "400 K": 0.881, "500 K": 0.914, "600 K": 0.934}}, "dielectric_response": {"method": "Perturbation theory in r²SCAN+rVV10 by our DFT code, on a shifted 2×2×2 mesh, with the ions' part from the harmonic modes at Γ. One soft mode can dominate that part in a cell.", "known_error": "These weren't themselves checked against measurements. In 356 oxide cells both constants were a median 2% above those of a method in VASP, whose static constant erred by about 25% against measured oxides. That one was 1.6 to 1.8 times too high for five of nine films with much La or Zr, and only 0.4 to 0.6 of the four highest measured constants, those of Nb₂O₅, SrTa₂O₆, LaLuO₃ and a bismuth borate.", "electronic_dielectric_constant": 4.22, "static_dielectric_constant": 15.5, "mean_born_charges_e": {"Ga": 3.03, "In": 3.37, "O": -2.08, "Sn": 3.99}}, "run_times": ["r²SCAN+rVV10 relaxation, perturbation theory with a field and Allen–Feldman sums in our DFT code (102 atoms): 698 s on 16 vCPUs (AMD EPYC)."]}